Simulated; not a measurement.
{"formula": "ZnSe2O5", "space_group": "Pbcn", "property": "point defect", "of": {"defect": "interstitial Li"}, "method": {"name": "HSE06 supercell at one k-point, with the atoms held where r²SCAN left them after a search in PBEsol, and corrected for its size", "program": "VASP 6.6.1, with our DFT code for the band gap and the permittivities, and pydefect 0.10.1 for the correction"}, "notes": ["Charges from +1 to −3 were calculated, in a supercell of 128 atoms whose images lie 12.5 Å apart. There, at one mean-value k-point, away from Γ, VASP relaxed eleven defect structures with PBEsol, and then, with r²SCAN, the best at each charge that the defect held. A relaxation stops, often at its first step in the second functional, once it is predicted to gain under 4 meV more in the first or 8 meV in the second, and that gain is counted. One that runs out of steps may have up to 50 meV left. The size correction (after Kumagai and Oba) uses a static permittivity of 9.5 to 15.0 by axis.", "Only its likeliest places were calculated, so a lower one may have been missed. Only the nearest neighbours are listed, so longer bonds may be left out.", "The remaining notes are on the crystal's structure and ground state.", "The gap in r²SCAN is typically 20 to 30% too narrow, by our tests."], "caution": "Some of these results are doubtful; see the notes after them.", "values": {"host_band_gap_eV": 4.41, "stable_charges": [1], "further_charges_may_be_stable": true, "transition_levels": []}, "structure": {"cell": {"a": 6.801, "b": 10.436, "c": 6.055}, "sites": [["Zn", "4c", 0, 0.0597, 0.25], ["Se", "8d", 0.1319, 0.3453, 0.0296], ["O", "4c", 0, 0.4309, 0.25], ["O", "8d", 0.1579, 0.0668, 0.5448], ["O", "8d", 0.1951, 0.2097, 0.1569]], "relaxed_in": "r²SCAN", "starting_structure": "a calculated one from the Materials Project"}, "ground_state": {"method": "r²SCAN", "program": "our DFT code", "energy_above_hull_meV_per_atom": 0, "magnetic_order": "none"}, "notes_on_the_results": {"notes": ["VASP then ran HSE06 on five of the defect's structures and on the perfect cell, with the atoms held. Those are the states that were stable in r²SCAN or might become so, and the hybrid hasn't tested any other charge. The valence-band top is the perfect cell's highest level, moved by r²SCAN's step from its k-point to the true top, and the gap of 4.4 eV is HSE06's by our DFT code.", "The study in r²SCAN has these doubts. A charge more negative than 0 would be unusual for this defect, and isn't counted. Whether a charge more negative than +1 is stable isn't known, since that turns on an energy that this method can't give. The hybrid ran only on its structures, so a level beside a charge of −3 isn't settled here either.", "As the Fermi level rises through the gap, the defect's charge seems to go from +1 to −3. (+1/−3) isn't settled, and came out 2.92 eV above the valence-band top and 1.49 eV below the conduction-band bottom. It takes more than one electron at once (negative U), and there the charge 0 lies 0.11 eV higher, −1 lies 0.41 eV higher and −2 lies 0.10 eV higher.", "Counting from the valence-band top, the study from r²SCAN's energies, in the same gap, has (+1/−3) at 2.81 eV. Not all of that study's levels are settled.", "At a charge of +1, it has 4 O at 1.86 to 2.10 Å. At a charge of −3, it has 4 O at 1.84 to 2.10 Å, and 2 Se atoms have moved 1.0 to 1.1 Å away from it.", "At a charge of −1, HSE06 leaves a force of 0.8 eV/Å, net of any in the perfect cell, on an atom of a localised state that misses being stable by 0.41 eV, so that state might gain up to some tenths of an eV by relaxing.", "At a charge of −3 the defect has more electrons than its kind usually holds. The extra electrons may be trapped on the host's atoms beside it, and no run shows whether they would be lower if trapped far away.", "HSE06 often makes so wide a gap too narrow, by a few tenths of an eV or, in the widest, by over 2 eV, so levels may lie further from one edge or both than is given, and one just inside the true gap may be missed."], "on_the_method": {"known_error": "This sort of defect wasn't checked systematically, but donors' levels deeper than 0.1 eV were 0.3 eV from measured ones on average, and anion vacancies' 0.5 eV."}}, "run_times": {"this_property": ["Our DFT code, r²SCAN single point (32 atoms, 24 k-points): 18 s on 4 vCPUs (AMD EPYC).", "Our DFT code, HSE06 single point with band energies (32 atoms, 18 k-points, bands at 1 k-point): 2.3 min on 16 vCPUs (AMD EPYC).", "Our DFT code, r²SCAN single point with band energies (32 atoms, 75 k-points, bands at 4 k-points): 12 s on 16 vCPUs (AMD EPYC).", "Our DFT code, r²SCAN DFPT Γ-point phonons, permittivity and Born charges with their ground state (32 atoms, 24 k-points, further k-points of its own for the field's response): 1.7 min on 16 vCPUs (AMD EPYC).", "pydefect, finite-size charge corrections, 17 runs: 2 to 3 s each on 4 vCPUs (AMD EPYC), summing to 50 s.", "Its runs, timed or not, include those on the perfect crystal, and the semilocal search for the defect's structures."]}}